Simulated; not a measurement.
{"formula": "C7H5ON", "space_group": "P-1", "property": "refractive index and optical absorption", "method": {"name": "r²SCAN+rVV10 by independent particles, moved to HSE06's gap, without excitons, local fields, phonons or spin–orbit coupling", "program": "dft", "known_error": "In our tests on three crystals of molecules or rare-gas atoms the refractive index was 6 to 9% too high, partly because their relaxed cells are denser than the measured ones."}, "notes": ["Local fields, which are strong in a molecule or a molecular ion, would lower the index most along its bonds, and can halve the birefringence, though they hardly changed a carbonate's.", "The onsets rest on HSE06's gap, which is too narrow in such crystals, and leave out excitons, which lower a real edge and so take back much of that error, or reverse it. In our two tests, that gap lay 0.3 and 0.4 eV above the measured edge of absorption.", "Coordinates of k are in the reciprocal axes of the conventional cell.", "The remaining notes are on the crystal's structure and ground state.", "In a crystal of molecules, the gap in r²SCAN+rVV10 was typically 35 to 45% narrower than by G₀W₀ in our tests."], "structure": {"cell": {"a": 6.46, "b": 7.08, "c": 7.288, "alpha": 70.53, "beta": 74.62, "gamma": 67.33}, "sites": [["C", "2i", 0.1952, 0.2856, 0.1741], ["C", "2i", 0.1971, 0.1536, 0.3636], ["C", "2i", 0.2388, 0.4749, 0.1275], ["C", "2i", 0.2442, 0.2156, 0.5072], ["C", "2i", 0.2455, 0.0829, 0.7023], ["C", "2i", 0.2857, 0.5357, 0.2722], ["C", "2i", 0.2891, 0.4051, 0.4636], ["H", "2i", 0.1637, 0.2381, 0.0601], ["H", "2i", 0.1709, 0.0027, 0.3984], ["H", "2i", 0.2391, 0.5766, -0.0214], ["H", "2i", 0.3049, 0.8033, 0.0989], ["H", "2i", 0.3235, 0.4514, 0.5768], ["O", "2i", 0.3286, 0.7179, 0.2341], ["N", "2i", 0.2459, 0.9743, 0.861]], "relaxed_in": "r²SCAN+rVV10", "starting_structure": "a measured one from the Crystallography Open Database"}, "values": {"refractive_index_at_long_wavelengths": 1.79, "electronic_permittivity": 3.22, "refractive_index_at_589_nm": 1.85, "refractive_index_at_589_nm_by_polarisation": {"at 37° from a": 1.48, "at 28° from b": 1.89, "at 44° from c": 2.13}, "birefringence_at_long_wavelengths": 0.58, "birefringence_at_589_nm": 0.656, "abbe_number": 17, "onset_of_direct_absorption_at_1_per_μm_eV": 4.13, "onset_above_band_gap_eV": 0.07, "onset_of_direct_absorption_at_10_per_μm_eV": 4.19, "direct_absorption_at_589_nm_per_μm": 0, "efficiency_of_an_ideal_solar_cell_0.5_μm_thick_by_direct_absorption_percent": 0.0}, "ground_state": {"method": "r²SCAN+rVV10", "program": "dft", "energy_above_hull_meV_per_atom": 260, "magnetic_order": "none"}, "notes_on_the_results": {"notes": ["Every transition is moved up by 0.81 eV, which makes the least direct gap 4.13 eV, as in HSE06. The band gap in HSE06 is 4.06 eV, and without phonons nothing is absorbed between the two.", "The transition across r²SCAN+rVV10's least direct gap, at a point near k = (0.54, 0.26, −0.09), is weak: its Kane energy 2|p|²/m is 0.41 eV, as a mean over polarisations. The first transition at that point whose mean Kane energy is 1 eV or more lies 1.10 eV higher. But absorption is strong just above that gap, so the transition across the least direct gap doesn't describe the edge.", "Some polarisation reaches 1 per μm at 4.13 eV, and at 4.31 eV all of them do, a spread of 0.17 eV. The first polarisation lies at 12° from c and the last at 25° from a, 90° apart.", "Up to 11 eV, the mean ε₂, smoothed by 0.1 eV, has peaks of 3.5 at 4.4 eV, 5.3 at 5.5 eV, 3.3 at 6.6 eV and 3.3 at 9.3 eV.", "The remaining notes are on the crystal's structure and ground state.", "Its volume ends 7% smaller than in the measured structure from which it began. The calculation leaves out thermal and zero-point expansion."]}, "run_times": {"this_property": ["HSE06 single point with band energies (28 atoms, 3×3×3 k-mesh, bands at 10 k-points): 16 s on 16 vCPUs (AMD EPYC).", "r²SCAN+rVV10 single point with independent-particle optics (28 atoms, 64 k-points, 113 bands, k·p interpolation between the k-points): 27 s on 16 vCPUs (Intel Xeon).", "r²SCAN+rVV10 single point with independent-particle optics (28 atoms, 64 k-points, 1 k-point for the optics, 40 empty bands): 14 s on 16 vCPUs (AMD EPYC).", "Together these used 15 vCPU-minutes."]}}